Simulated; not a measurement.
{"formula": "AsS5Cl", "space_group": "P1", "property": "electric field gradients and quadrupole couplings", "method": {"name": "r²SCAN+rVV10", "program": "dft", "known_error": "In our tests on 74 crystals, 83 quadrupole couplings of various elements lay typically 10% from the measured ones, and within 25% four times in five, though small ones can be far off."}, "notes": ["The gradients are for atoms at rest. Vzz is the tensor's principal value of largest size. A coupling is the size of eQVzz/h, for the isotope's tabulated quadrupole moment Q (Stone, IAEA, INDC(NDS)-0833, 2021). A site's number counts its element's sites in the structure's order.", "The remaining notes are on the crystal's structure and ground state.", "The gap in r²SCAN+rVV10 is typically 20 to 30% too narrow, by our tests."], "caution": "The crystal's structure or ground state is in some doubt; see the notes after the results.", "structure": {"cell": {"a": 4.901, "b": 6.178, "c": 6.682, "alpha": 96.63, "beta": 98.71, "gamma": 112.63}, "sites": [["As", "1a", 0, 0, 0], ["S", "1a", 0.1611, 0.6995, 0.9905], ["S", "1a", 0.1903, 0.6345, 0.5023], ["S", "1a", 0.24, -0.0195, 0.5116], ["S", "1a", 0.88, -0.0081, 0.3185], ["S", "1a", 0.9153, 0.5039, 0.7062], ["Cl", "1a", 0.4576, 0.2944, 0.0958]], "relaxed_in": "r²SCAN+rVV10", "starting_structure": "a calculated one from the Alexandria database"}, "values": {"sites": {"As": {"Vzz_1e21_V_per_m2": -22.4, "asymmetry": 0.7, "isotope": "75As", "quadrupole_coupling_size_MHz": 169, "highest_NQR_line_MHz": 91.1}, "S1": {"Vzz_1e21_V_per_m2": -22.7, "asymmetry": 0.65, "isotope": "33S", "quadrupole_coupling_size_MHz": 38.1, "highest_NQR_line_MHz": 20.3}, "S2": {"Vzz_1e21_V_per_m2": -27.2, "asymmetry": 0.54, "isotope": "33S", "quadrupole_coupling_size_MHz": 45.7, "highest_NQR_line_MHz": 23.9}, "S3": {"Vzz_1e21_V_per_m2": -26.4, "asymmetry": 0.62, "isotope": "33S", "quadrupole_coupling_size_MHz": 44.4, "highest_NQR_line_MHz": 23.5}, "S4": {"Vzz_1e21_V_per_m2": -22.6, "asymmetry": 0.75, "isotope": "33S", "quadrupole_coupling_size_MHz": 37.9, "highest_NQR_line_MHz": 20.6}, "S5": {"Vzz_1e21_V_per_m2": -27.8, "asymmetry": 0.56, "isotope": "33S", "quadrupole_coupling_size_MHz": 46.7, "highest_NQR_line_MHz": 24.6}, "Cl": {"Vzz_1e21_V_per_m2": 25.7, "asymmetry": 0.02, "Vzz_axis": "towards a neighbouring As", "isotope": "35Cl", "quadrupole_coupling_size_MHz": 50.8, "highest_NQR_line_MHz": 25.4}}}, "ground_state": {"method": "r²SCAN+rVV10", "program": "dft", "energy_above_hull_meV_per_atom": 30, "magnetic_order": "none"}, "notes_on_the_results": {"notes": ["By Löwdin's projections, Cl's p orbital along the axis of Vzz holds 1.45 electrons, and the two across it 1.93 each on average. These counts move charge from anions to cations, so they compare only between sites with like neighbours, and to about 0.03 electron. In our tests such counts followed large changes of a gradient, but not always those of about 10%.", "The remaining notes are on the crystal's structure and ground state.", "The crystal's relaxation moved far from the starting structure."]}, "run_times": {"this_property": ["r²SCAN+rVV10 single point with electric field gradients (7 atoms, 240 k-points): 19 s on 16 vCPUs (Intel Xeon).", "r²SCAN+rVV10 single point (7 atoms, 240 k-points): 9 s on 16 vCPUs (Intel Xeon).", "Together these used 7.5 vCPU-minutes."]}}